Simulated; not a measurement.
{"formula": "Na2PuSbTe4", "space_group": "P2/m", "property": "relaxed structure and formation energy", "method": {"name": "r²SCAN+rVV10", "program": "dft", "known_error": "On compounds of Pa to Cm in our tests, with or without rVV10, it missed over 50 measured formation enthalpies by 0.07 to 0.08 eV per atom and 147 volumes by 2.2% on average."}, "notes": ["A learned potential took the relaxation's first steps, and DFT finished it. No distortion of lower symmetry was looked for, except any that an order of spins or orbitals brings, so the crystal may be unstable against one.", "The values with spin–orbit coupling rest on a further run, with no atom moved and the spins started along c. All the others leave it out. With Pa to Cm we haven't tested the coupling's effect on the formation energy against measurement, and it can differ much between functionals and between programs.", "The hull is built from a list of measured and predicted phases of these elements, in the same method. Most of those were relaxed by a learned potential and then loosely by DFT, which in a few left the potential's cell as it was.", "In our tests the cohesive energies of Th to Cm missed by up to 1 eV per atom.", "The density takes Pu's mass number as 244.", "A label such as Na1 counts that element's sites, in the structure's order.", "The formation energy is relative to bcc Na, distorted δ-Pu (not its usual form, antiferromagnetic in r²SCAN+rVV10, unlike the real metal), rhombohedral Sb and trigonal Te.", "Our list of phases has no other structure of this formula, so none was compared.", "A partly filled 5f shell has several states in r²SCAN, and a calculation can end in one that is up to 0.1 eV per atom above the lowest, with another gap and another ranking of the magnetic orders.", "The moments on plutonium are the spins alone, without the orbital moment, which opposes the spin and is usually as large or larger. The real moments on plutonium, and their order, may be quite different, or they may vanish. With five 5f electrons plutonium's real moment is about 1 μB at most, and with six it is zero, so a larger spin here doesn't mean a larger real moment.", "Plutonium has no stable isotope, so this crystal is radioactive.", "Its gap is called direct or indirect in the zone of the magnetic cell, which is twice as large as the crystal's primitive cell and folds its bands.", "With moments on an open 5f shell, the gap in r²SCAN+rVV10 was typically one to two thirds of HSE06's in our tests, both without spin–orbit coupling, which may narrow them.", "r²SCAN+rVV10 can choose the wrong magnetic order, or give one to a crystal that really has none."], "structure": {"cell": {"a": 7.734, "b": 4.472, "c": 7.815, "beta": 109.41}, "sites": [["Na", "1a", 0, 0, 0], ["Na", "1e", 0.5, 0.5, 0], ["Pu", "1f", 0, 0.5, 0.5], ["Sb", "1g", 0.5, 0, 0.5], ["Te", "2m", 0.2512, 0, 0.7379], ["Te", "2n", 0.2593, 0.5, 0.2649]], "relaxed_in": "r²SCAN+rVV10", "before_relaxation": {"source": "a calculated one from the Alexandria database", "space_group": "P2/m", "cell": {"a": 7.805, "b": 4.48, "c": 7.936, "beta": 109.15}, "sites": [["Na", "1a", 0, 0, 0], ["Na", "1e", 0.5, 0.5, 0], ["Pu", "1f", 0, 0.5, 0.5], ["Sb", "1g", 0.5, 0, 0.5], ["Te", "2m", 0.247, 0, 0.7318], ["Te", "2n", 0.2594, 0.5, 0.2677]]}}, "values": {"formation_energy_eV_per_atom": -0.94, "energy_above_hull_meV_per_atom": 8, "cohesive_energy_eV_per_atom": 3.29, "band_gap_eV": 0.53, "gap_is_direct": false, "least_direct_gap_eV": 0.56, "density_g_per_cm3": 6.01, "volume_Å3_per_atom": 31.87, "magnetic_order": "antiferromagnetic", "kind_of_order_is_decided_in_this_method": true, "net_moment_μB_per_formula_unit": 0.0, "formation_energy_with_spin_orbit_eV_per_atom": -0.922, "band_gap_with_spin_orbit_eV": 0.53, "dimensions_of_bonding": 3, "is_polar": false, "nearest_neighbours_Å": {"Sb–Te": 3.09, "Pu–Te": 3.14, "Na–Te": 3.21}, "neighbours": {"Na1": "6 Te (4 at 3.25 and 2 at 3.26 Å) [NaTe₆ octahedron]", "Na2": "6 Te at 3.21 Å [NaTe₆ octahedron, angles 87 to 93°]", "Pu": "6 Te at 3.14 Å [PuTe₆ octahedron]", "Sb": "6 Te at 3.09 Å [SbTe₆ octahedron]", "Te1": "1 Sb at 3.09 Å, 2 Pu at 3.14 Å and 3 Na (2 at 3.21 and 1 at 3.26 Å)", "Te2": "2 Sb at 3.09 Å, 1 Pu at 3.14 Å and 3 Na (1 at 3.21 and 2 at 3.25 Å)"}, "lowest_mixture_of_other_formulas": [{"formula": "NaPuTe2", "space_group": "R-3m", "share_of_atoms": 0.5, "formation_energy_eV_per_atom": -1.364, "structure_is_from": "Alexandria"}, {"formula": "NaSbTe2", "space_group": "R-3m", "share_of_atoms": 0.5, "formation_energy_eV_per_atom": -0.532, "structure_is_from": "the Materials Project"}], "energy_above_that_mixture_meV_per_atom": 8}, "notes_on_the_results": {"notes": ["Through its 6 Te, Na1 shares edges with 6 Na, 4 Pu and 2 Sb, and corners with 6 Sb. Through its 6 Te, Na2 shares edges with 6 Na, 2 Pu and 4 Sb, and corners with 6 Pu. Through its 6 Te, Pu shares edges with 6 Na, 2 Pu and 4 Sb, and corners with 6 Na. Through its 6 Te, Sb shares edges with 6 Na, 4 Pu and 2 Sb, and corners with 6 Na.", "Spin–orbit coupling changes the gap by at most a third, and on average narrows the direct gaps by under a third of the least one, so the bands are taken not to be inverted by it."]}, "run_times": {"relaxation_and_ground_state": ["The learned potential PET-OMat, first guess at the structure, which DFT may not use (8 atoms): 5 s on 4 vCPUs (AMD EPYC).", "r²SCAN+rVV10 single point, 4 runs (8 atoms, spin-polarised): from 60 s to 81 s (both of those: 80 k-points, light settings) on 4 vCPUs (AMD EPYC), summing to 4.8 min.", "r²SCAN+rVV10 single point, 19 runs (spin-polarised): from 21 s (8 atoms, 96 k-points, light settings) to 4.6 min (8 atoms, 192 k-points) on 16 vCPUs, summing to 31 min.", "r²SCAN+rVV10 relaxation (8 atoms, 80 k-points, spin-polarised, 6 steps): 2.5 min on 16 vCPUs (Intel Xeon).", "r²SCAN+rVV10 single point with band energies, 3 runs (16 atoms, spin-polarised): from 2.0 min (30 k-points, bands at 11 k-points) to 4.5 min (100 k-points, bands at 92 k-points) on 16 vCPUs (Intel Xeon), summing to 10 min.", "r²SCAN+rVV10+SOC single point with band energies, 2 runs (16 atoms, 30 k-points): 12 min (bands at 11 k-points) and 59 min (with a search for the band edges over many further k-points) on 16 vCPUs (Intel Xeon).", "Together these used 31 vCPU-hours."]}}